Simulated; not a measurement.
{"formula": "TiV2Al3", "space_group": "Cmmm", "property": "plasma frequency and Fermi velocity", "method": {"name": "r²SCAN", "program": "The DFT code and BoltzTraP2 26.3.1", "known_error": "In our tests on 28 metals, its plasma frequencies missed the measured ones by 13% in the median and were mostly too high, most of all in the magnets Fe and FeSn, at 1.7 and 2.6 times the measured."}, "notes": ["BoltzTraP2 interpolated the bands from 192 irreducible k-points. The sums over the Fermi surface are at 300 K, without spin–orbit coupling. The plasma frequency is Drude's, unscreened. All electrons are taken to have one mean free path λ, which isn't calculated. Correlations that make electrons heavier are left out.", "These are the figures of the magnetic order that is given, and can change much with that order.", "The remaining notes are on the crystal's structure and ground state.", "r²SCAN's large moments on V made several metals' volumes over 5% too large in our tests."], "caution": "The crystal's structure or ground state is in some doubt; see the notes after the results.", "structure": {"cell": {"a": 3.949, "b": 11.65, "c": 3.961}, "sites": [["Ti", "2a", 0, 0, 0], ["V", "4i", 0, 0.3261, 0], ["Al", "2c", 0.5, 0, 0.5], ["Al", "4j", 0, 0.1668, 0.5]], "relaxed_in": "r²SCAN", "starting_structure": "a calculated one from the Alexandria database"}, "values": {"plasma_frequency_eV": 3.12, "rms_fermi_velocity_1e5_m_per_s": 3.38, "resistivity_times_mean_free_path_1e-16_ohm_m2": 18.6, "lowest_plasma_frequency_eV": 2.13, "highest_plasma_frequency_eV": 3.93, "resistivity_times_mean_free_path_along_best_axis_1e-16_ohm_m2": 12.7, "resistivity_times_mean_free_path_along_worst_axis_1e-16_ohm_m2": 33.3}, "ground_state": {"method": "r²SCAN", "program": "dft", "energy_above_hull_meV_per_atom": 20, "magnetic_order": "antiferromagnetic"}, "notes_on_the_results": {"notes": ["The plasma frequency is 3.93 eV along c, 3.02 along a and 2.13 along b, with a root mean square of 3.12. On their own k-mesh, these sums have 0.49 states per eV and atom at the Fermi level.", "The resistivity times λ is 12.7 × 10⁻¹⁶ Ω m² along c, 18.9 along a and 33.3 along b, with a harmonic mean of 18.6.", "The remaining notes are on the crystal's structure and ground state.", "Only some starts reach its moments, and DFT often gives such a metal moments that the real one lacks, so this one's may not be real."]}, "run_times": {"this_property": ["r²SCAN single point with band energies, 3 runs (12 atoms, 540 k-points, spin-polarised): from 15 s (bands at 76 k-points) to 31 s (bands at 320 k-points) on 16 vCPUs (AMD EPYC), summing to 64 s.", "BoltzTraP2, band interpolation and Boltzmann transport, 2 runs (12 atoms, 12 bands): 6 s (76 irreducible k-points) and 6 s (192 irreducible k-points) on 4 vCPUs (AMD EPYC).", "Together these used 18 vCPU-minutes."]}}